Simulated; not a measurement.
{"formula": "KTaCl6", "space_group": "C2/c", "property": "Bader charges", "method": {"name": "r²SCAN+rVV10, with Bader's analysis of the density", "program": "our DFT code", "known_error": "In our tests on over 100 crystals, our DFT code's and VASP's mean charges of an element differed by 0.01 e in the median, and by about 0.3 e at most, in perchlorates, where our DFT code's match a calculation with all the electrons."}, "notes": ["A Bader charge is not an oxidation state: in a salt it's usually smaller, and in an alloy it also counts how the atoms share the space.", "Our own script averages the atoms' charges, and gives any maximum of the density on a bond between two like atoms of a non-metal or metalloid to those atoms.", "The values leave out spin–orbit coupling.", "The remaining notes are on the crystal's structure and ground state.", "The gap of a halide in r²SCAN+rVV10 is typically 25 to 35% too narrow, by our tests."], "values": {"mean_charges_e": {"K": 0.9, "Ta": 2.62, "Cl": -0.59}, "mean_basin_volumes_Å3": {"K": 22.5, "Ta": 10.7, "Cl": 29.1}}, "structure": {"cell": {"a": 11.735, "b": 6.111, "c": 11.823, "beta": 101.77}, "sites": [["K", "4e", 0, 0.09, 0.25], ["Ta", "4c", 0.25, 0.25, 0], ["Cl", "8f", 0.0767, 0.4033, 0.8933], ["Cl", "8f", 0.1453, 0.0649, 0.5319], ["Cl", "8f", 0.2132, 0.4077, 0.1709]], "relaxed_in": "r²SCAN+rVV10", "starting_structure": "a calculated one from the Materials Project"}, "ground_state": {"method": "r²SCAN+rVV10", "program": "our DFT code", "energy_above_hull_meV_per_atom": 0, "magnetic_order": "none"}, "run_times": {"this_property": ["Our DFT code, r²SCAN+rVV10 single point with Bader charges (16 atoms, 98 k-points): 17 s on 16 vCPUs (Intel Xeon)."]}}